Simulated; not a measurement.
{"formula": "Ru5Ir7", "space_group": "Cm", "property": "Mössbauer parameters", "of": {"nucleus": "99Ru"}, "method": {"name": "r²SCAN", "program": "dft", "known_error": "In our tests its isomer shifts missed 11 measured ones by 0.06 mm/s on average, of a range of 1.9."}, "notes": ["The parameters are for atoms at rest. Velocities are for the γ ray of 89.4 keV. The coupling is eQVzz, for the excited level's tabulated quadrupole moment Q of +231 mb (Stone, IAEA, INDC(NDS)-0833, 2021). A site's number counts its element's sites in the structure's order.", "The isomer shift is against Ru metal, from the density at the nucleus by a straight line that is fitted to the measured shifts of 11 sites. Four of those are complex ions, which we calculated in salts of our own choice. We haven't compared this nucleus's calculated couplings with measured ones.", "Spin–orbit coupling is left out, which can move the gradients at and beside Ir. In our tests it moved some heavy elements' by next to nothing, and Bi's in Bi₂Se₃ by over half.", "Where the asymmetry is near 1, the signs and Vzz's axis say little."], "caution": "Some of these results are doubtful; see the notes after them.", "structure": {"cell": {"a": 11.45, "b": 3.815, "c": 8.541, "beta": 116.53}, "sites": [["Ru", "2a", 0, 0, 0], ["Ru", "2a", 0.0819, 0, 0.7535], ["Ru", "2a", 0.169, 0, 0.5045], ["Ru", "2a", 0.4182, 0, 0.7535], ["Ru", "2a", 0.8333, 0, 0.5049], ["Ir", "2a", 0.2506, 0, 0.2564], ["Ir", "2a", 0.3352, 0, 0.0024], ["Ir", "2a", 0.5008, 0, 0.5057], ["Ir", "2a", 0.5847, 0, 0.254], ["Ir", "2a", 0.6641, 0, 0.0009], ["Ir", "2a", 0.7507, 0, 0.7516], ["Ir", "2a", 0.9176, 0, 0.2534]], "relaxed_in": "r²SCAN", "starting_structure": "a calculated one from the Alexandria database"}, "values": {"sites": {"Ru1": {"isomer_shift_mm_per_s": -0.13, "quadrupole_coupling_mm_per_s": 0.07, "Vzz_1e21_V_per_m2": 0.88, "asymmetry": 0.91, "Vzz_axis": "at 34° to its shortest bond (to Ru)"}, "Ru2": {"isomer_shift_mm_per_s": -0.1, "quadrupole_coupling_mm_per_s": 0.06}, "Ru3": {"isomer_shift_mm_per_s": -0.12, "quadrupole_coupling_mm_per_s": 0.03}, "Ru4": {"isomer_shift_mm_per_s": -0.05, "quadrupole_coupling_mm_per_s": 0.05, "Vzz_1e21_V_per_m2": 0.59, "asymmetry": 0.42, "Vzz_axis": "along b"}, "Ru5": {"isomer_shift_mm_per_s": -0.09, "quadrupole_coupling_mm_per_s": -0.02}}, "mean_isomer_shift_mm_per_s": -0.1}, "ground_state": {"method": "r²SCAN", "program": "dft", "energy_above_hull_meV_per_atom": 22, "magnetic_order": "none"}, "notes_on_the_results": {"notes": ["At Ru1, a coarser mesh of k-points changes the quadrupole coupling by 0.01 mm/s.", "At Ru2, a coarser mesh of k-points changes the quadrupole coupling by 0.02 mm/s.", "So its gradient, in 10²¹ V/m², isn't given as a value: Vzz = +0.81 at 50° to its shortest bond (to Ru) and η = 0.12.", "At Ru3, a coarser mesh of k-points changes the quadrupole coupling by 0.01 mm/s.", "So its gradient, in 10²¹ V/m², isn't given as a value: Vzz = +0.41 along a and η = 0.27.", "At Ru4, a coarser mesh of k-points changes the quadrupole coupling by 0.01 mm/s.", "At Ru5, a coarser mesh of k-points changes the quadrupole coupling by 0.01 mm/s.", "So its gradient, in 10²¹ V/m², isn't given as a value: Vzz = −0.25 at 58° to its shortest bond (to Ir) and η = 0.96.", "By Löwdin's projections, Ru1's d orbitals hold 7.21 electrons, and dxy + dx²−y² − (dxz + dyz)/2 − dz² is −0.01, with z along the axis of Vzz; Ru2's d orbitals hold 7.20 electrons, and dxy + dx²−y² − (dxz + dyz)/2 − dz² is −0.01, with z along the axis of Vzz; Ru4's d orbitals hold 7.18 electrons, and dxy + dx²−y² − (dxz + dyz)/2 − dz² is 0.00, with z along the axis of Vzz. These counts move charge from anions to cations, so they compare only between sites with like neighbours, and to about 0.03 electron. A positive imbalance makes Vzz more positive, but uneven p orbitals, which aren't counted, often outweigh it."]}, "run_times": {"this_property": ["r²SCAN single point with electric field gradients, 2 runs (12 atoms): 30 s (525 k-points) and 58 s (1,152 k-points) on 16 vCPUs (AMD EPYC).", "r²SCAN single point (12 atoms, 525 k-points): 31 s on 16 vCPUs (AMD EPYC).", "Together these used 32 vCPU-minutes."]}}